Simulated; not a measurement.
{"formula": "Rb4BeH6", "space_group": "Cm", "property": "relaxed structure and formation energy", "method": {"name": "r²SCAN", "program": "dft", "known_error": "On compounds other than oxides and halides in our tests, it missed measured formation enthalpies by 0.06 eV per atom and volumes by 1.6% on average. Its competing phases and elements may have used any of our builds. Put on one zero, their energies agreed within 0.13 meV per atom in nine of ten, but about one magnetic run in fifty ended in another state."}, "notes": ["The hull is built from a list of measured and predicted phases of these elements, in the same method. Most of those were relaxed by a learned potential and then loosely by DFT, which in a few left the potential's cell as it was.", "The formation energy leaves out zero-point energy, which matters with so much hydrogen.", "A label such as Rb1 counts that element's sites, in the structure's order.", "The formation energy is relative to bcc Rb, hcp Be and H₂ molecules.", "Our list of phases has no other structure of this formula, so none was compared.", "The gap in r²SCAN is typically 20 to 30% too narrow, by our tests."], "values": {"formation_energy_eV_per_atom": -0.268, "energy_above_hull_meV_per_atom": 60, "cohesive_energy_eV_per_atom": 2.16, "band_gap_eV": 3.63, "gap_is_direct": false, "least_direct_gap_eV": 3.75, "density_g_per_cm3": 2.5, "volume_Å3_per_atom": 21.55, "magnetic_order": "none", "dimensions_of_bonding": 3, "is_polar": true, "nearest_neighbours_Å": {"Be–H": 1.46, "Rb–H": 2.68}, "neighbours": {"Rb1": "5 H at 2.81 to 3.13 Å", "Rb2": "7 H (6 at 2.83 to 2.88 and 1 at 3.39 Å) and 2 Be at 3.37 Å (Be–Rb–Be 116°)", "Rb3": "9 H at 2.84 to 3.35 Å", "Rb4": "6 H at 2.68 to 2.97 Å", "Be": "4 H (2 at 1.46, 1 at 1.47 and 1 at 1.49 Å) [BeH₄ tetrahedron]", "H1 and H2": "5 Rb at 2.68 to 3.02 Å", "H3 and H5": "1 Be at 1.46 to 1.47 Å and 4 Rb at 2.83 to 3.35 Å", "H4": "1 Be at 1.49 Å and 5 Rb at 2.97 to 3.39 Å"}, "shortest_distances_of_other_pairs_Å": {"Rb–Be": 3.09, "Rb–Rb": 3.76}, "lowest_mixture_of_other_formulas": [{"formula": "Rb2BeH4", "space_group": "Pnma", "share_of_atoms": 0.636, "formation_energy_eV_per_atom": -0.369, "structure_is_by_analogy": true}, {"formula": "RbH", "space_group": "Fm-3m", "share_of_atoms": 0.364, "formation_energy_eV_per_atom": -0.257, "structure_is_from": "the Materials Project"}], "energy_above_that_mixture_meV_per_atom": 60}, "structure": {"cell": {"a": 11.538, "b": 5.712, "c": 8.224, "beta": 118.99}, "sites": [["Rb", "2a", 0, 0, 0], ["Rb", "2a", 0.2129, 0, 0.7249], ["Rb", "2a", 0.4358, 0, 0.4993], ["Rb", "2a", 0.7425, 0, 0.1546], ["Be", "2a", 0.7426, 0, 0.5306], ["H", "2a", 0.2698, 0, 0.1002], ["H", "2a", 0.4916, 0, 0.8755], ["H", "2a", 0.7355, 0, 0.7041], ["H", "2a", 0.882, 0, 0.5674], ["H", "4b", 0.1759, 0.2919, 0.4214]], "relaxed_in": "r²SCAN", "before_relaxation": {"source": "a calculated one from the Alexandria database", "space_group": "Cc", "cell": {"a": 13.461, "b": 5.907, "c": 13.953, "beta": 111.88}, "sites": [["Rb", "4a", 0, 0.2172, 0], ["Rb", "4a", 0.0582, 0.2751, 0.3219], ["Rb", "4a", 0.2098, 0.2264, 0.7597], ["Rb", "4a", 0.3267, 0.2666, 0.1258], ["Be", "4a", 0.2747, 0.219, 0.521], ["H", "4a", 0.0169, 0.2267, 0.8039], ["H", "4a", 0.16, 0.2837, 0.1911], ["H", "4a", 0.1715, 0.1759, 0.532], ["H", "4a", 0.273, 0.4283, 0.4641], ["H", "4a", 0.3015, 0.0336, 0.4641], ["H", "4a", 0.3589, 0.2338, 0.6258]]}}, "notes_on_the_results": {"notes": ["DFT reaches this structure both by itself and after a learned potential has taken the relaxation's first steps. No distortion of lower symmetry was looked for, except any that an order of spins or orbitals brings, so the crystal may be unstable against one.", "The crystal's relaxation began in space group Cc with 22 atoms in the primitive cell, and ended within 0.03 Å of the higher symmetry of space group Cm.", "No moments survive from a start with parallel spins.", "The band gap is indirect, from a point near k = (0, 0.37, 0) to a point near k = (0.67, 0.39, −0.4). The least direct gap lies at a point near k = (0.61, 0.4, −0.32). Here k is in the reciprocal axes of the conventional cell."]}, "run_times": {"relaxation_and_ground_state": ["The learned potential PET-MAD, first guess at the structure, which DFT may not use (22 atoms): 12 s on 4 vCPUs (AMD EPYC).", "r²SCAN single point, 2 runs (22 atoms, 25 k-points, spin-polarised): 10 to 14 s each on 16 vCPUs (Intel Xeon).", "r²SCAN single point, 2 runs (11 atoms): 22 s (45 k-points, spin-polarised) and 28 s (192 k-points) on 4 vCPUs (Intel Xeon).", "r²SCAN relaxation, 6 runs (22 atoms): from 4 s (15 k-points, 2 steps) to 21 s (98 k-points, 2 steps) on 16 vCPUs, summing to 75 s.", "r²SCAN relaxation (11 atoms, 45 k-points, 2 steps): 10 s on 4 vCPUs (Intel Xeon).", "r²SCAN single point with band energies (11 atoms, 45 k-points, bands at 92 k-points): 6 s on 16 vCPUs (Intel Xeon).", "r²SCAN single point with band energies, 2 runs (11 atoms, 45 k-points): 11 s (bands at 17 k-points) and 34 s (bands at 55 k-points) on 4 vCPUs (Intel Xeon).", "Together these used 36 vCPU-minutes."]}}